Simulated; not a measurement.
{"formula": "Ti3RhPtIn3", "space_group": "P-6", "property": "electric field gradients and quadrupole couplings", "method": {"name": "r²SCAN", "program": "dft", "known_error": "These runs use the DFT code's usual PAW data, as the ground state did."}, "notes": ["The gradients are for atoms at rest. Vzz is the tensor's principal value of largest size. A coupling is the size of eQVzz/h, for the isotope's tabulated quadrupole moment Q (Stone, IAEA, INDC(NDS)-0833, 2021).", "Spin–orbit coupling is left out, which can move the gradients at and beside Pt and In. In our tests it moved some heavy elements' by next to nothing, and Bi's in Bi₂Se₃ by over half.", "We haven't compared a gradient at Pt with measurement, so the known error doesn't cover it."], "caution": "Some of these results are doubtful; see the notes after them.", "structure": {"cell": {"a": 7.365, "c": 3.037}, "sites": [["Ti", "3j", 0.0754, 0.326, 0], ["Rh", "1b", 0, 0, 0.5], ["Pt", "1d", "1/3", "2/3", 0.5], ["In", "3k", 0.4294, 0.3332, 0.5]], "relaxed_in": "r²SCAN", "starting_structure": "a calculated one from the Open Quantum Materials Database"}, "values": {"sites": {"Ti": {"Vzz_1e21_V_per_m2": 4.54, "asymmetry": 0.17, "isotope": "49Ti", "quadrupole_coupling_size_MHz": 27.1, "highest_NQR_line_MHz": 5.79}, "Rh": {"Vzz_1e21_V_per_m2": 6.15, "asymmetry": 0.82}, "Pt": {"Vzz_1e21_V_per_m2": 10.8, "asymmetry": 0.25, "Vzz_axis": "along c"}, "In": {"Vzz_1e21_V_per_m2": -9.22, "asymmetry": 0.14, "isotope": "115In", "quadrupole_coupling_size_MHz": 172, "highest_NQR_line_MHz": 28.6}}}, "ground_state": {"method": "r²SCAN", "program": "dft", "energy_above_hull_meV_per_atom": 2, "magnetic_order": "ferrimagnetic", "kind_of_order_is_decided_in_this_method": false}, "notes_on_the_results": {"notes": ["By Löwdin's projections in the DFT code, Pt's d orbitals hold 8.94 electrons, and dxy + dx²−y² − (dxz + dyz)/2 − dz² is −0.01, with z along the axis of Vzz. These counts move charge from anions to cations, so they compare only between sites with like neighbours, and to about 0.03 electron. A positive imbalance makes Vzz more positive, but uneven p orbitals, which aren't counted, often outweigh it.", "The gradient at Pt is what is left of large parts that cancel.", "At Ti, Rh and In, a coarser mesh of k-points may change the gradient by up to a quarter, or by 0.04 × 10²¹ V/m² where it is small.", "The gradients are those of the magnetic state, whose order, uneven filling of the orbitals or slight distortion can give a site a gradient or an asymmetry that the structure's symmetry forbids. Where it makes a site's atoms differ, the largest is given. Vzz runs from +4.06 to +4.54 at Ti and from −9.22 to −8.64 at In. An NQR line leaves out the hyperfine field of that order, which would split it.", "Where the asymmetry is near 1, Vzz's sign and axis say little.", "The remaining notes are on the crystal's structure and ground state.", "DFT often gives a metal weak moments that the real one lacks, so this one's may not be real.", "In its magnetic order, a distortion strains the crystal by up to 0.4% and shifts atoms by up to 0.04 Å, which is averaged out in the structure that is given."]}, "run_times": {"this_property": ["r²SCAN single point with electric field gradients (8 atoms, 2,904 k-points, spin-polarised): 7.7 min on 16 vCPUs (Intel Xeon).", "r²SCAN single point with electric field gradients on a coarser k-mesh as a check (8 atoms, 1,320 k-points, spin-polarised): 3.2 min on 16 vCPUs (Intel Xeon).", "r²SCAN single point (8 atoms, 768 k-points, spin-polarised): 89 s on 16 vCPUs (AMD EPYC).", "Together these used 3.3 vCPU-hours."]}}